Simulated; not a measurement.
{"formula": "Mg2Pd3O8", "space_group": "C2/m", "property": "band gap under pressure", "method": {"name": "r²SCAN, from cells of slightly less and more volume with the shape and atoms relaxed, at 0 K", "program": "dft", "known_error": "In our tests of r²SCAN on nine mostly stiff crystals without moments, the gap's dE/d ln V was on average 1.0 eV from the measured one and its dE/dP 7 meV per GPa, though a soft crystal's error per GPa can be many times that."}, "notes": ["The remaining notes are on the crystal's structure and ground state.", "In our tests on compounds of Rh, Ir, Pd, Pt or Au with oxygen or a halogen, the gap in r²SCAN was typically 30 to 50% narrower than HSE06's, which may itself be too wide."], "values": {"gap_slope_with_pressure_meV_per_GPa": 10.0, "gap_slope_with_log_volume_eV": -1.32, "least_direct_gap_slope_with_log_volume_eV": -1.42, "hydrostatic_bulk_modulus_GPa": 133}, "structure": {"cell": {"a": 9.783, "b": 5.93, "c": 5.168, "beta": 101.35}, "sites": [["Mg", "4i", 0.294, 0, 0.9124], ["Pd", "2a", 0, 0, 0], ["Pd", "4h", 0, 0.252, 0.5], ["O", "4i", 0.1061, 0, 0.3696], ["O", "4i", 0.3928, 0, 0.6151], ["O", "8j", 0.122, 0.228, 0.8628]], "relaxed_in": "r²SCAN", "starting_structure": "a calculated one from the Alexandria database"}, "ground_state": {"method": "r²SCAN", "program": "dft", "energy_above_hull_meV_per_atom": 32, "band_gap_eV": 1.38, "magnetic_order": "none"}, "notes_on_the_results": {"notes": ["With 2% less and more volume (steps of 0.02 in ln V), and the shape and atoms relaxed, the pressure changes by +2.74 and −2.56 GPa, which is a bulk modulus of 133 GPa. Each 1% of volume changes a by 0.59%, b by 0.28% and c by 0.19%, and the angles too.", "The r²SCAN gap changes by +26 meV when squeezed and by −27 meV when stretched, so dE/d ln V is −1.32 eV and dE/dP is 10.0 meV per GPa.", "The least direct gap changes by +28 meV when squeezed and by −29 meV when stretched, so its dE/d ln V is −1.42 eV and its dE/dP is 10.7 meV per GPa."]}, "run_times": {"this_property": ["r²SCAN relaxation in a fixed cell, 7 runs (13 atoms, 288 k-points): from 9 s (4 steps) to 18 s (5 steps) on 16 vCPUs (AMD EPYC), summing to 93 s.", "r²SCAN single point with band energies, 3 runs (13 atoms, bands at 79 k-points): from 14 s (64 k-points) to 15 s (72 k-points) on 4 vCPUs (AMD EPYC), summing to 43 s.", "Together these used 28 vCPU-minutes."]}}